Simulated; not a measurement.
{"formula": "BaPtSnSi2", "space_group": "I4mm", "property": "plasma frequency and Fermi velocity", "method": {"name": "r²SCAN", "program": "The DFT code and BoltzTraP2 26.3.1", "known_error": "In our tests on 28 metals, its plasma frequencies missed the measured ones by 13% in the median and were mostly too high, most of all in the magnets Fe and FeSn, at 1.7 and 2.6 times the measured."}, "notes": ["BoltzTraP2 interpolated the bands from 399 irreducible k-points. The sums over the Fermi surface are at 300 K, without spin–orbit coupling. The plasma frequency is Drude's, unscreened. All electrons are taken to have one mean free path λ, which isn't calculated. Correlations that make electrons heavier are left out."], "values": {"plasma_frequency_eV": 4.76, "rms_fermi_velocity_1e5_m_per_s": 7.49, "resistivity_times_mean_free_path_1e-16_ohm_m2": 17.0, "lowest_plasma_frequency_eV": 3.7, "highest_plasma_frequency_eV": 5.21, "resistivity_times_mean_free_path_along_best_axis_1e-16_ohm_m2": 14.5, "resistivity_times_mean_free_path_along_worst_axis_1e-16_ohm_m2": 25.7}, "structure": {"cell": {"a": 4.598, "c": 10.534}, "sites": [["Ba", "2a", 0, 0, 0], ["Pt", "2a", 0, 0, 0.3395], ["Sn", "2a", 0, 0, 0.6042], ["Si", "4b", 0, 0.5, 0.2541]], "relaxed_in": "r²SCAN", "starting_structure": "a calculated one from the Open Quantum Materials Database"}, "ground_state": {"method": "r²SCAN", "program": "dft", "energy_above_hull_meV_per_atom": 95, "magnetic_order": "none"}, "notes_on_the_results": {"notes": ["The plasma frequency is 5.21 eV in the ab plane and 3.70 along c, with a root mean square of 4.76. On their own k-mesh, these sums have 0.34 states per eV and atom at the Fermi level.", "The resistivity times λ is 14.5 × 10⁻¹⁶ Ω m² in the ab plane and 25.7 along c, with a harmonic mean of 17.0."]}, "run_times": {"this_property": ["r²SCAN single point with band energies, 4 runs (5 atoms, 400 k-points): from 13 s (bands at 66 k-points) to 33 s (bands at 320 k-points) on 4 vCPUs (AMD EPYC), summing to 92 s.", "r²SCAN single point with band energies (5 atoms, 400 k-points, bands at 399 k-points): 9 s on 16 vCPUs (AMD EPYC).", "BoltzTraP2, band interpolation and Boltzmann transport, 3 runs (5 atoms, 3 bands): from 7 s (66 irreducible k-points) to 9 s (399 irreducible k-points) on 4 vCPUs (AMD EPYC), summing to 23 s.", "Together these used 10 vCPU-minutes."]}}